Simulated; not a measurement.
{"series": "A free film of polar orthorhombic (Pca2₁) HfO2 with (111) faces, 5 layers of cations thick, at -3% biaxial strain", "what_changes": "what cancels the polarisation's bound charge", "about": "These values are gathered from the members' own records, and the series may have further members that aren't given here. A pair of members is compared in the methods that have both. The methods disagree on it if two put it in opposite orders, each by more than any stated margin, and it's otherwise too close to tell if one is within that margin. Signs are counted likewise. A percentage is null where the mean size is within the margin. Agreement between methods doesn't show that they're right.", "quantities": [{"quantity": "the film's gap, in eV", "methods_and_checks": [{"for": ["nothing"], "about": "Single points, in VASP unless another code is named, on r²SCAN+rVV10 structures that the learned potential PET-MAD searched, at 0 K with static nuclei. One-shot HSE06 is HSE06's energy and levels on r²SCAN+rVV10's orbitals, without self-consistency. The crystals' ionisation energies in HSE06, one-shot or self-consistent, against 9 from photoemission on oxides and GaN: 7% off on average (our mark is 10%), and 3 are too large in size; the changes between them are 71% off (mark 50%), and 24 of 27 go the right way. This missed our marks. A search with twice the effort, from another seed, found a lower form, by over 0.02 J/m², in 0 of 40 bare films that keep their phase. The largest gain was 0.00 J/m², or 0% of their mean surface energy. The records give the forms so found, but a film with no such start may have missed as much. One-shot gaps are wider than self-consistent ones by 10% in TiO2, 32% in CeO2, and within 5% of them in our other compounds that had both."}, {"for": ["1 × (OH⁻ added on the polarisation's positive face and H⁺ added on its negative one)"], "about": "Single points, in VASP unless another code is named, on r²SCAN+rVV10 structures that the learned potential PET-MAD searched, at 0 K with static nuclei. One-shot HSE06 is HSE06's energy and levels on r²SCAN+rVV10's orbitals, without self-consistency. The crystals' ionisation energies in HSE06, one-shot or self-consistent, against 9 from photoemission on oxides and GaN: 7% off on average (our mark is 10%), and 3 are too large in size; the changes between them are 71% off (mark 50%), and 24 of 27 go the right way. This missed our marks. A search with twice the effort, from another seed, found a lower form, by over 0.02 J/m², in 3 of 34 films with an ending or moved ions that keep their phase. The largest gain was 0.09 J/m², or 8% of their mean surface energy. The records give the forms so found, but a film with no such start may have missed as much. With hydrogen on the faces, the levels depend on which of several nearly tied arrangements is lowest. In 33 of our first 94 watered films with several forms, those within 0.1 eV of each other differed by over 0.5 eV in the vacuum's step, and by up to 1.9 eV, or 30% of an ionisation energy. One-shot gaps are wider than self-consistent ones by 10% in TiO2, 32% in CeO2, and within 5% of them in our other compounds that had both."}], "members": [{"member": "nothing", "note": "It has left its phase, as it was cut, and its middle fits the tetragonal (P4₂/nmc) crystal.", "r²SCAN+rVV10": 4.85, "one-shot HSE06": 6.06}, {"member": "1 × (OH⁻ added on the polarisation's positive face and H⁺ added on its negative one)", "r²SCAN+rVV10": 4.67, "one-shot HSE06": 5.9}], "agreement": {"margin": 0.05, "one-shot HSE06 against r²SCAN+rVV10": {"on_each_member's_sign": {"agree": 2, "disagree": 0}, "on_each_pair's_order": {"agree": 1, "disagree": 0}, "mean_difference": 1.22, "mean_absolute_difference_as_percent_of_the_mean_size": 25.6, "mean_absolute_difference_in_changes_between_members_as_percent_of_their_mean_size": 11.1}}}, {"quantity": "the vacuum's level beside the polarisation's negative face, over that beside its positive one, in eV", "methods_and_checks": [{"for": ["nothing"], "about": "Single points, in VASP unless another code is named, on r²SCAN+rVV10 structures that the learned potential PET-MAD searched, at 0 K with static nuclei. One-shot HSE06 is HSE06's energy and levels on r²SCAN+rVV10's orbitals, without self-consistency. It hasn't been checked against measurements. A search with twice the effort, from another seed, found a lower form, by over 0.02 J/m², in 0 of 40 bare films that keep their phase. The largest gain was 0.00 J/m², or 0% of their mean surface energy. The records give the forms so found, but a film with no such start may have missed as much."}, {"for": ["1 × (OH⁻ added on the polarisation's positive face and H⁺ added on its negative one)"], "about": "Single points, in VASP unless another code is named, on r²SCAN+rVV10 structures that the learned potential PET-MAD searched, at 0 K with static nuclei. One-shot HSE06 is HSE06's energy and levels on r²SCAN+rVV10's orbitals, without self-consistency. It hasn't been checked against measurements. A search with twice the effort, from another seed, found a lower form, by over 0.02 J/m², in 3 of 34 films with an ending or moved ions that keep their phase. The largest gain was 0.09 J/m², or 8% of their mean surface energy. The records give the forms so found, but a film with no such start may have missed as much. With hydrogen on the faces, the levels depend on which of several nearly tied arrangements is lowest. In 33 of our first 94 watered films with several forms, those within 0.1 eV of each other differed by over 0.5 eV in the vacuum's step, and by up to 1.9 eV, or 30% of an ionisation energy."}], "members": [{"member": "nothing", "note": "It has left its phase, as it was cut, and its middle fits the tetragonal (P4₂/nmc) crystal.", "r²SCAN+rVV10": 0.0, "r²SCAN": 0.0, "PBEsol": 0.0, "LDA": 0.0}, {"member": "1 × (OH⁻ added on the polarisation's positive face and H⁺ added on its negative one)", "r²SCAN+rVV10": -0.03, "r²SCAN": -0.03, "PBEsol": -0.05, "LDA": -0.04}], "agreement": {"margin": 0.05, "all methods": {"on_each_member's_sign": {"agree": 0, "disagree": 0, "too_close_to_tell": 2}, "on_each_pair's_order": {"agree": 0, "disagree": 0, "too_close_to_tell": 1}}, "r²SCAN against r²SCAN+rVV10": {"on_each_member's_sign": {"agree": 0, "disagree": 0, "too_close_to_tell": 2}, "on_each_pair's_order": {"agree": 0, "disagree": 0, "too_close_to_tell": 1}, "mean_difference": 0.0, "mean_absolute_difference_as_percent_of_the_mean_size": null, "mean_absolute_difference_in_changes_between_members_as_percent_of_their_mean_size": null}, "PBEsol against r²SCAN+rVV10": {"on_each_member's_sign": {"agree": 0, "disagree": 0, "too_close_to_tell": 2}, "on_each_pair's_order": {"agree": 0, "disagree": 0, "too_close_to_tell": 1}, "mean_difference": -0.01, "mean_absolute_difference_as_percent_of_the_mean_size": null, "mean_absolute_difference_in_changes_between_members_as_percent_of_their_mean_size": null}, "LDA against r²SCAN+rVV10": {"on_each_member's_sign": {"agree": 0, "disagree": 0, "too_close_to_tell": 2}, "on_each_pair's_order": {"agree": 0, "disagree": 0, "too_close_to_tell": 1}, "mean_difference": -0.005, "mean_absolute_difference_as_percent_of_the_mean_size": null, "mean_absolute_difference_in_changes_between_members_as_percent_of_their_mean_size": null}}}]}